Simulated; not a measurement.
{"formula": "Y2NiCu3", "space_group": "Pmm2", "property": "relaxed structure and formation energy", "method": {"name": "r²SCAN", "program": "dft", "known_error": "On alloys and other crystals with few anions or none in our tests, it missed measured formation enthalpies by 0.05 eV per atom and volumes by 1.5% on average. Its competing phases and elements may have used any of our builds. Put on one zero, their energies agreed within 0.13 meV per atom in nine of ten, but about one magnetic run in fifty ended in another state."}, "notes": ["A learned potential took the relaxation's first steps, and DFT finished it. No distortion of lower symmetry was looked for, except any that an order of spins or orbitals brings, so the crystal may be unstable against one.", "The hull is built from a list of measured and predicted phases of these elements, in the same method. Most of those were relaxed by a learned potential and then loosely by DFT, which in a few left the potential's cell as it was.", "In our tests the cohesive energies of 22 transition metals missed by 0.4 eV per atom on average, and a compound carries its elements' errors in proportion.", "The states at the Fermi level are averaged over about 0.1 eV.", "A label such as Y1 counts that element's sites, in the structure's order.", "The formation energy is relative to hcp Y (ferromagnetic in r²SCAN, unlike the real metal; the moments lower that metal by about 40 meV per Y atom), ferromagnetic fcc Ni and fcc Cu.", "Our list of phases has no other structure of this formula, so none was compared."], "structure": {"cell": {"a": 3.627, "b": 4.146, "c": 7.137}, "sites": [["Y", "1a", 0, 0, 0], ["Y", "1b", 0, 0.5, 0.4822], ["Ni", "1c", 0.5, 0, 0.3215], ["Cu", "1c", 0.5, 0, 0.6546], ["Cu", "1d", 0.5, 0.5, 0.1583], ["Cu", "1d", 0.5, 0.5, 0.8232]], "relaxed_in": "r²SCAN", "before_relaxation": {"source": "a calculated one from the Alexandria database", "space_group": "Pmm2", "cell": {"a": 3.629, "b": 4.177, "c": 7.243}, "sites": [["Y", "1a", 0, 0, 0], ["Y", "1b", 0, 0.5, 0.4818], ["Ni", "1c", 0.5, 0, 0.3223], ["Cu", "1c", 0.5, 0, 0.6547], ["Cu", "1d", 0.5, 0.5, 0.1573], ["Cu", "1d", 0.5, 0.5, 0.8235]]}}, "values": {"formation_energy_eV_per_atom": -0.256, "energy_above_hull_meV_per_atom": 20, "cohesive_energy_eV_per_atom": 4.35, "band_gap_eV": 0.0, "states_at_fermi_level_per_eV_per_atom": 0.65, "unenhanced_sommerfeld_coefficient_mJ_per_K2_per_mol_of_atoms": 1.54, "density_g_per_cm3": 6.61, "volume_Å3_per_atom": 17.89, "magnetic_order": "none", "dimensions_of_bonding": 3, "is_polar": true, "nearest_neighbours_Å": {"Ni–Cu": 2.38, "Cu–Cu": 2.39, "Y–Ni": 2.92, "Y–Cu": 2.94}, "neighbours": {"Y1": "2 Ni at 2.92 Å, 10 Cu (4 at 2.98, 4 at 3.03 and 2 at 3.06 Å) and 2 Y at 3.63 Å", "Y2": "8 Cu (2 at 2.94, 4 at 3.02 and 2 at 3.03 Å), 4 Ni at 2.98 Å and 2 Y at 3.63 Å", "Ni": "3 Cu at 2.38 Å and 6 Y (2 at 2.92 and 4 at 2.98 Å)", "Cu1": "1 Ni at 2.38 Å, 2 Cu at 2.40 Å and 6 Y (4 at 3.02 and 2 at 3.06 Å)", "Cu2": "2 Ni at 2.38 Å, 1 Cu at 2.39 Å and 6 Y (2 at 2.94 and 4 at 2.98 Å)", "Cu3": "3 Cu (1 at 2.39 and 2 at 2.40 Å) and 6 Y at 3.03 Å"}, "shortest_distances_of_other_pairs_Å": {"Ni–Ni": 3.63}, "lowest_mixture_of_other_formulas": [{"formula": "YCu2", "space_group": "Imma", "share_of_atoms": 0.654, "formation_energy_eV_per_atom": -0.244, "structure_is_from": "the Materials Project"}, {"formula": "Y2Ni2Cu", "space_group": "Immm", "share_of_atoms": 0.192, "formation_energy_eV_per_atom": -0.338, "structure_is_from": "Alexandria"}, {"formula": "Y3Ni7Cu2", "space_group": "R-3m", "share_of_atoms": 0.154, "formation_energy_eV_per_atom": -0.337, "structure_is_from": "Alexandria"}], "energy_above_that_mixture_meV_per_atom": 20}, "notes_on_the_results": {"notes": ["The relaxed crystal is itself among the listed phases, one built by analogy with a form of La₂NiCu₃.", "No lower state came from starting with parallel spins."]}, "run_times": {"relaxation_and_ground_state": ["The learned potential PET-OMat, first guess at the structure, which DFT may not use (6 atoms): 9 s on 4 vCPUs (AMD EPYC).", "r²SCAN single point, 5 runs (6 atoms): from 10 s (320 k-points, light settings) to 23 s (800 k-points) on 4 vCPUs (AMD EPYC), summing to 86 s.", "r²SCAN relaxation (6 atoms, 378 k-points, 5 steps): 25 s on 4 vCPUs (AMD EPYC).", "r²SCAN relaxation (6 atoms, 800 k-points, 5 steps): 15 s on 16 vCPUs (AMD EPYC).", "r²SCAN single point with band energies (6 atoms, 392 k-points, bands at 352 k-points): 7 s on 16 vCPUs (AMD EPYC).", "Together these used 14 vCPU-minutes."]}}